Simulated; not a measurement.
{"formula": "Y3Pd2Zn", "space_group": "P-3m1", "property": "plasma frequency and Fermi velocity", "method": {"name": "r²SCAN", "program": "The DFT code and BoltzTraP2 26.3.1", "known_error": "In our tests on 28 metals, its plasma frequencies missed the measured ones by 13% in the median and were mostly too high, most of all in the magnets Fe and FeSn, at 1.7 and 2.6 times the measured."}, "notes": ["BoltzTraP2 interpolated the bands from 1593 irreducible k-points. The sums over the Fermi surface are at 300 K, without spin–orbit coupling. The plasma frequency is Drude's, unscreened. All electrons are taken to have one mean free path λ, which isn't calculated. Correlations that make electrons heavier are left out."], "caution": "The crystal's structure or ground state is in some doubt; see the notes after the results.", "values": {"plasma_frequency_eV": 4.19, "rms_fermi_velocity_1e5_m_per_s": 4.97, "resistivity_times_mean_free_path_1e-16_ohm_m2": 14.9, "lowest_plasma_frequency_eV": 3.8, "highest_plasma_frequency_eV": 4.37, "resistivity_times_mean_free_path_along_best_axis_1e-16_ohm_m2": 13.7, "resistivity_times_mean_free_path_along_worst_axis_1e-16_ohm_m2": 17.8}, "structure": {"cell": {"a": 4.978, "c": 12.194}, "sites": [["Y", "2c", 0, 0, 0.2462], ["Y", "2d", "1/3", "2/3", 0.0797], ["Y", "2d", "1/3", "2/3", 0.5827], ["Pd", "1a", 0, 0, 0], ["Pd", "1b", 0, 0, 0.5], ["Pd", "2d", "1/3", "2/3", 0.8274], ["Zn", "2d", "1/3", "2/3", 0.3304]], "relaxed_in": "r²SCAN", "starting_structure": "a calculated one from the Alexandria database"}, "ground_state": {"method": "r²SCAN", "program": "dft", "energy_above_hull_meV_per_atom": 32, "magnetic_order": "none"}, "notes_on_the_results": {"notes": ["The plasma frequency is 4.37 eV in the ab plane and 3.80 along c, with a root mean square of 4.19. On their own k-mesh, these sums have 0.59 states per eV and atom at the Fermi level.", "The resistivity times λ is 13.7 × 10⁻¹⁶ Ω m² in the ab plane and 17.8 along c, with a harmonic mean of 14.9.", "The remaining notes are on the crystal's structure and ground state.", "Another structure of this formula, one from Alexandria in space group P4/mmm, lies 11 meV per atom below the crystal."]}, "run_times": {"this_property": ["r²SCAN single point with band energies, 10 runs (12 atoms, 243 k-points): from 11 s (bands at 50 k-points) to 49 s (bands at 796 k-points) on 16 vCPUs, summing to 4.3 min.", "BoltzTraP2, band interpolation and Boltzmann transport, 5 runs (12 atoms, 7 bands): from 5 s (50 irreducible k-points) to 17 s (1,593 irreducible k-points) on 4 vCPUs (AMD EPYC), summing to 40 s.", "Together these used 72 vCPU-minutes."]}}